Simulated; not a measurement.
{"film": "amorphous In–Ga–Zn oxide (In:Ga:Zn = 2:2:1)", "defect": "one added H", "method": "Plane-wave PAW DFT in VASP 6.6.1, with the potentials In_d, Ga_d_GW, Zn, O and H, at 450 eV, in a periodic amorphous cell of about 72 metal atoms, made self-consistent at the one k-point (¼, ¼, ¼). Each run begins with a rough one in PBEsol, which in a charged cell gives a BRMIX warning, as it starts from neutral atoms. Every run is a single point at a structure that r²SCAN relaxed in our DFT code, in a cell that a learned potential had quenched. A defect's structure is a minimum from a search about one site. It needn't be the lowest there, nor its charge the stable one. The cell has one defect for about 100 O, and a uniform background cancels any charge. Its O are matched to the perfect film's by the least movement, which also names any vacant site, and a distance from the defect is from the nearest of that site and its H. r²SCAN and LAK are meta-GGAs, and HSE06 is a screened hybrid. A quadrupole coupling, as NMR sees it, is C_Q = eQV_zz/h, where V_zz is the largest principal value in size of the electric field gradient at the nucleus, with the atoms at rest and no spin. η is that tensor's asymmetry, from 0 to 1, and near 1 the sign of C_Q means little. Q is 2.85783 for ²H, −25.58 for ¹⁷O, 772 for ¹¹⁵In, 107 for ⁷¹Ga and 122 for ⁶⁷Zn, in mb (Pyykkö, Mol. Phys. 116, 1328, 2018), the last good to 8%. The cores are frozen, so their polarisation is left out. The atoms described are any H, any hydroxyl's O, the nearest metal to any H on metal and, where electrons are trapped, the nearby metal or pair of metals whose spheres gain most s electrons in r²SCAN. Beside an H, those must also match the metals that hold the electrons in our DFT code. If that leaves no O or no metal, the most changed one is added, which is that within 4 Å whose 1s level the defect moves most, up or down. In, Ga and Zn count as bonded to O within 2.65, 2.35 and 2.5 Å, and to H within 2.45, 2.2 and 2.25, and H to O within 1.3.", "film's_making": "The film is modelled by 8 cubic, periodic and stoichiometric cells of 168 atoms, with no surface and no hydrogen of their own. A learned potential cooled each from a melt, at 10 K/ps from 1,900 to 700 K, at no pressure. r²SCAN relaxed the cells to zero pressure, though a cube keeps a shear stress of about 1 GPa, and aged them: it put a vacancy (neutral, and +2) or a proton at each O, or a hydride beside each metal atom, relaxed, undid that and relaxed again, and kept any form that was over 0.04 eV lower with no O–O or metal–metal bond. A wider search can still find lower ones. A sputtered or ALD film isn't made so, and its structure may differ.", "known_errors": "Against PySCF's r²SCAN with all electrons in 11 small molecules, the gradients at In, Ga and Zn were on average 10 to 12% too small with the usual potentials, and 2 to 4% with semicore ones, which free the next s and p shells. With either they were about 4% too small at O, and 3% too large at H. In four cells of amorphous InGaZnO₄, semicore potentials raised In's by 10%, Ga's by 9% and Zn's by 4%. No value here is corrected for that. In five defects' cells with the usual potentials, a cutoff of 600 eV or four k-points moved an element's in r²SCAN by under 1% on average. No larger cell was tried, and no second code has repeated a film.", "lab_check": "Against seven measured couplings of Zn, Ga and O in crystalline oxides and hydroxides, r²SCAN's median miss was 20%, which misses our bar of 15%, LAK's 20% and HSE06's 18%. r²SCAN's were 20 to 26% too small at three Ga, 43% at the one Zn, and up to 17% too large at three O. With semicore potentials, which we tried afterwards, its median miss was 18%. We found none at In or H, or in a film.", "series": "Quadrupole couplings: added H atoms in amorphous In–Ga–Zn oxide (In:Ga:Zn = 2:2:1)", "cell": {"name": "cell 2, site 108", "atoms_with_no_defect": "In28 Ga28 Zn14 O98", "side_Å": 12.9, "film's_density_g/cm³": 5.88}, "charge": "−1", "hydrogen_is": "a hydroxyl", "atoms_within_4_Å_of_the_defect_or_described_below,_by_their_numbers_in_this_cell,_xyz_in_Å": "H 168: 0.00 0.00 0.00; O 76: 0.29 -0.76 -0.52; O 140: -1.92 0.63 -0.78; Ga 49: -1.46 -0.95 -1.62; O 116: 0.73 -0.52 2.32; O 87: 2.44 0.69 -0.33; In 0: 2.16 -1.09 0.85; In 19: 1.49 -0.03 -2.31; O 81: 0.61 2.54 0.86; O 108: 0.37 1.83 -2.54; In 9: -1.28 2.52 -1.43; In 1: 0.48 1.64 2.71; O 155: -1.87 -2.55 -0.54; O 132: 0.80 -2.91 1.17; O 165: -0.31 -0.92 -3.10; Ga 37: -0.46 -2.31 2.42; O 130: -2.11 -1.38 2.26; Zn 64: 0.09 -3.39 -0.62; Ga 33: 2.41 2.46 0.16; Ga 53: -3.38 1.12 0.32; O 83: 1.34 -2.95 -2.01; O 113: -2.49 2.94 0.31; Ga 29: -3.12 -2.11 0.85; O 105: -1.40 1.43 3.46; In 13: 4.29 0.23 -2.00", "about_this_form": ["Its H is bonded as at charge +1, and metals nearby trap the two further electrons. Except in Ga-rich films with no In, such forms nearly always lie over their site's form at +1 in HSE06, even with the Fermi level at the conduction edge.", "The film doesn't go back once this defect is undone, so its changes include a lasting rearrangement."], "nuclei": [{"nucleus": "²H of atom 168", "is": "a hydroxyl's H", "neighbours_(and_how_many_O_each_metal_has)": "nearest O at 0.969 and 2.16 Å; its O has Ga at 2.07 Å (5 O), In at 2.27 Å (5 O), In at 2.35 Å (6 O)", "C_Q_MHz": {"r²SCAN": 0.289, "LAK": 0.289, "HSE06": 0.292}, "η": {"r²SCAN": 0.05, "LAK": 0.05, "HSE06": 0.04}}, {"nucleus": "¹⁷O of atom 76", "is": "a hydroxyl's O", "neighbours_(and_how_many_O_each_metal_has)": "Ga at 2.07 Å (5 O), In at 2.27 Å (5 O), In at 2.35 Å (6 O); H at 0.969 Å", "from_the_defect_Å": 0.97, "in_the_perfect_film": "Zn at 1.98 Å (4 O), In at 2.01 Å (4 O), In at 2.06 Å (5 O)", "moved_from_there_Å": 3.55, "in_the_perfect_film_in_r²SCAN": {"C_Q_MHz": 5.26, "η": 0.17}, "C_Q_MHz": {"r²SCAN": -6.38, "LAK": -6.72, "HSE06": -6.33}, "η": {"r²SCAN": 0.52, "LAK": 0.46, "HSE06": 0.54}}, {"nucleus": "¹¹⁵In of atom 13", "is": "a metal with a share of the trapped electrons", "neighbours": "O at 2.10, 2.15, 2.21 and 2.53 Å; nearest metal In at 2.83 Å", "from_the_defect_Å": 4.74, "in_the_perfect_film": "O at 2.01, 2.05, 2.08 and 2.10 Å; nearest metal Ga at 3.13 Å", "moved_from_there_Å": 0.57, "s_electrons_gained_in_r²SCAN": 0.11, "in_the_perfect_film_in_r²SCAN": {"C_Q_MHz": 241, "η": 0.67}, "C_Q_MHz": {"r²SCAN": -288, "LAK": -302, "HSE06": -310}, "η": {"r²SCAN": 0.12, "LAK": 0.12, "HSE06": 0.11}}, {"nucleus": "¹¹⁵In of atom 19", "is": "a metal with a share of the trapped electrons", "neighbours": "O at 2.15, 2.18, 2.27, 2.31 and 2.39 Å; nearest metal In at 2.83 Å", "from_the_defect_Å": 2.74, "in_the_perfect_film": "O at 2.06, 2.06, 2.07, 2.15 and 2.24 Å; nearest metal Ga at 3.32 Å", "moved_from_there_Å": 0.18, "s_electrons_gained_in_r²SCAN": 0.07, "in_the_perfect_film_in_r²SCAN": {"C_Q_MHz": 241, "η": 0.65}, "C_Q_MHz": {"r²SCAN": -261, "LAK": -272, "HSE06": -280}, "η": {"r²SCAN": 0.29, "LAK": 0.27, "HSE06": 0.29}}], "other_atoms_within_4_Å": {"columns": "the atom (and its neighbours), its distance from the defect in Å, C_Q in MHz in the perfect film in r²SCAN, the same here in r²SCAN, LAK and HSE06, and η here in r²SCAN", "rows": ["O 140 (InGa2) 2.16 -4.22 4.42 4.07 4.67 0.65", "Ga 49 (5 O, was 4 O) 2.38 15.4 -11.3 -11.5 -11.8 0.99", "O 116 (In3Ga) 2.49 1.59 1.58 1.51 1.61 0.31", "O 87 (In3Ga, was In2Ga) 2.56 6.15 -4.80 -4.68 -5.05 0.96", "In 0 (6 O, was 5 O) 2.57 231 247 248 261 0.37", "O 81 (In2Ga) 2.75 4.70 4.24 3.91 4.47 0.30", "O 108 (In3Ga, was In3) 3.15 3.97 -1.29 -1.14 -1.45 0.24", "In 9 (5 O) 3.16 -162 99 98 103 0.91", "In 1 (5 O) 3.20 256 298 294 314 0.32", "O 155 (InGa2Zn) 3.21 -2.53 -2.96 -2.86 -3.01 0.30", "O 132 (In2GaZn, was InGaZn) 3.24 3.80 2.80 2.65 2.90 0.50", "O 165 (In2Ga) 3.25 4.87 3.69 3.48 3.83 0.78", "Ga 37 (5 O) 3.38 -11.6 -11.6 -11.8 -12.0 0.82", "O 130 (Ga3) 3.39 5.78 5.84 5.46 6.08 0.32", "Zn 64 (4 O) 3.45 23.4 -14.8 -15.0 -15.5 0.82", "Ga 33 (4 O) 3.45 -16.5 -17.8 -18.2 -18.8 0.64", "Ga 53 (5 O) 3.58 8.4 8.4 8.3 8.4 0.75", "O 83 (InZn2) 3.81 4.65 4.06 3.80 4.28 0.80", "O 113 (In3Ga) 3.86 3.02 2.78 2.60 2.96 0.59", "Ga 29 (4 O) 3.86 -17.3 -15.7 -15.8 -16.2 0.54", "O 105 (InGaZn, was InGa2Zn) 4.00 -3.59 -4.20 -3.95 -4.44 0.77"]}, "run_times": ["r²SCAN ground state, with core levels and field gradients, in VASP, 2 runs (168 to 169 atoms): 610 to 704 s each on 16 vCPUs (AMD EPYC, Intel Xeon).", "LAK ground state, with core levels and field gradients, in VASP (169 atoms): 724 s on 16 vCPUs (Intel Xeon).", "HSE06 ground state, with core levels and field gradients, in VASP (169 atoms): 3,045 s on 16 vCPUs (Intel Xeon)."]}